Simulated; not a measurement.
{"formula": "LaOCl", "space_group": "P4/nmm", "property": "an insulator's gap by self-consistent GW, the same whatever the starting functional", "method": {"name": "QSGW, starting from the crystal as relaxed in r²SCAN", "program": "VASP 6.6.1; our DFT code", "as_run": ["QSGW, by VASP on top of our DFT code's G₀W₀, on the structure that r²SCAN relaxed in our DFT code, without spin–orbit coupling or phonons. Starting from HSE06, the levels and orbitals are iterated in both G and the screening."], "by_quantity": ["band gap, least direct gap: QSGW"], "in_general": "Quasiparticle self-consistent GW iterates the levels and orbitals until they reproduce themselves, so it doesn't depend on the starting functional. Its screening lacks the attraction between electrons and holes and is too weak, so its gaps were 0.55 eV wider than measured ones on average over 154 crystals (Großmann and colleagues, 2025). Spin–orbit coupling and phonons, which both narrow gaps, are left out. Our DFT code calculates the first step and VASP the further cycles. Our own scripts extrapolate the first step in plane waves and k-points, add the cycles' change, corrected for their coarse mesh, and interpolate onto denser bands."}, "notes": ["QSGW, by VASP on top of our DFT code's G₀W₀, on the structure that r²SCAN relaxed in our DFT code, without spin–orbit coupling or phonons. Starting from HSE06, the levels and orbitals are iterated in both G and the screening."], "caution": "Some of these results are doubtful; see the notes after them.", "values": {"band_gap_by_QSGW_in_eV": 7.59, "least_direct_gap_by_QSGW_in_eV": 7.59}, "structure": {"origin_choice": 2, "cell": {"a": 4.119, "c": 6.947}, "sites": [["La", "2c", 0.25, 0.25, 0.1744], ["O", "2a", 0.75, 0.25, 0], ["Cl", "2c", 0.25, 0.25, 0.6317]], "relaxed_in": "r²SCAN", "starting_structure": "a measured one from the Crystallography Open Database"}, "notes_on_the_results": {"notes": ["Band gap by QSGW: 7.59 eV, direct, at Γ. Other k-points, in another valley or along a flat band, lie so near an edge in energy that whether the gap is direct is too close to tell. Taken at face value, the valence band is about as high at a point near k = (0.12, 0.12, 0.04) as at Γ. Here k is in the reciprocal axes of the conventional cell.", "Between the two edge states HSE06 gives a gap of 5.70 eV, one step of GW from it gives 7.00 and QSGW gives 7.59."], "on_the_method": {"caveats": ["The numerical error is about ±0.13 eV, its largest part from the first step's extrapolations."], "uncertainty_of_the_calculation": {"band gap": "0.13 eV"}}}, "run_times": {"this_calculation": ["Our DFT code, G₀W₀@HSE06 quasiparticle energies with their ground state, 2 runs (6 atoms, 292 bands, 100 eV screening cutoff): 43 s (32 k-points) and 70 s (64 k-points) on 4 vCPUs (Intel Xeon).", "Our DFT code, G₀W₀@r²SCAN quasiparticle energies with their ground state, 3 runs (6 atoms, 4 k-points): from 9 s (292 bands, 100 eV screening cutoff) to 38 s (1,146 bands, 260 eV screening cutoff) on 4 vCPUs (Intel Xeon), summing to 67 s.", "Our DFT code, G₀W₀@r²SCAN quasiparticle energies with their ground state (6 atoms, 4 k-points, 2,165 bands, 400 eV screening cutoff): 38 s on 16 vCPUs (AMD EPYC).", "Our DFT code, r²SCAN single point with band energies, 2 runs (6 atoms, 72 k-points): 3 s (bands at 11 k-points) and 5 s (bands at 1 k-point) on 4 vCPUs (AMD EPYC)."]}}